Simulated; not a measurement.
{"formula": "RbSrAsS4", "space_group": "P2_1/m", "property": "relaxed structure and formation energy", "method": {"name": "r²SCAN+rVV10", "program": "dft"}, "notes": ["A learned potential took the relaxation's first steps, and DFT finished it. No distortion of lower symmetry was looked for, except any that an order of spins or orbitals brings, so the crystal may be unstable against one.", "The hull is built from a list of measured and predicted phases of these elements, in the same method. Most of those were relaxed by a learned potential and then loosely by DFT, which in a few left the potential's cell as it was.", "A label such as S1 counts that element's sites, in the structure's order.", "Our list of phases has no other structure of this formula, so none was compared.", "The gap in r²SCAN+rVV10 is typically 20 to 30% too narrow, by our tests."], "structure": {"cell": {"a": 6.756, "b": 6.772, "c": 8.945, "beta": 107.81}, "sites": [["Rb", "2e", 0.2202, 0.25, 0.4311], ["Sr", "2e", 0.2661, 0.25, 0.9497], ["As", "2e", 0.7027, 0.25, 0.8099], ["S", "2e", 0.8827, 0.25, 0.0574], ["S", "2e", 0.8982, 0.25, 0.6589], ["S", "4f", 0.5025, 0.0035, 0.2331]], "relaxed_in": "r²SCAN+rVV10", "before_relaxation": {"source": "a calculated one from the Alexandria database", "space_group": "P2_1/m", "cell": {"a": 6.934, "b": 6.866, "c": 9.225, "beta": 106.74}, "sites": [["Rb", "2e", 0.2339, 0.25, 0.4361], ["Sr", "2e", 0.2635, 0.25, 0.9492], ["As", "2e", 0.7098, 0.25, 0.8179], ["S", "2e", 0.8858, 0.25, 0.0567], ["S", "2e", 0.9034, 0.25, 0.6686], ["S", "4f", 0.4936, 0.0015, 0.2235]]}}, "values": {"formation_energy_eV_per_atom": -1.218, "energy_above_hull_meV_per_atom": 0, "cohesive_energy_eV_per_atom": 3.81, "band_gap_eV": 2.32, "gap_is_direct": true, "least_direct_gap_eV": 2.32, "density_g_per_cm3": 3.21, "volume_Å3_per_atom": 27.83, "magnetic_order": "none", "dimensions_of_bonding": 3, "is_polar": false, "nearest_neighbours_Å": {"As–S": 2.16, "Sr–S": 3.0, "Rb–S": 3.41}, "neighbours": {"Rb": "8 S at 3.41 to 3.52 Å", "Sr": "8 S (6 at 3.00 to 3.10 and 2 at 3.53 Å) [1 more S at 3.98 Å]", "As": "4 S (1 at 2.16, 2 at 2.17 and 1 at 2.18 Å) [AsS₄ tetrahedron, angles 105 to 112°]", "S1": "1 As at 2.18 Å, 3 Sr (1 at 3.03 and 2 at 3.53 Å) and 1 Rb at 3.42 Å", "S2": "1 As at 2.16 Å, 1 Sr at 3.00 Å and 3 Rb (1 at 3.41 and 2 at 3.52 Å)", "S3": "1 As at 2.17 Å, 2 Sr at 3.05 and 3.10 Å and 2 Rb at 3.41 and 3.47 Å"}, "shortest_distances_of_other_pairs_Å": {"Sr–As": 3.54, "Rb–As": 3.92}, "lowest_mixture_of_other_formulas": [{"formula": "SrAsS3", "space_group": "P2_1/c", "share_of_atoms": 0.476, "formation_energy_eV_per_atom": -1.115, "structure_is_by_analogy": true}, {"formula": "Rb3AsS4", "space_group": "Pnma", "share_of_atoms": 0.381, "formation_energy_eV_per_atom": -1.069, "structure_is_from": "Alexandria"}, {"formula": "SrS", "space_group": "Fm-3m", "share_of_atoms": 0.095, "formation_energy_eV_per_atom": -2.489, "structure_is_from": "the Materials Project"}, {"formula": "S", "share_of_atoms": 0.048}], "energy_above_that_mixture_meV_per_atom": -43}, "notes_on_the_results": {"notes": ["Through its 8 S, Sr shares edges with 4 Sr and 4 As, and corners with 2 Sr. Through its 4 S, As shares edges with 4 Sr. That count leaves out Rb.", "The formation energy is relative to bcc Rb, fcc Sr (ferromagnetic in r²SCAN+rVV10, unlike the real metal; the moments lower that metal by about 8 meV per Sr atom), grey As and orthorhombic S₈.", "No moments survive from a start with parallel spins.", "The band gap is direct, at the zone-boundary point k = (0.5, 0, 0). Here k is in the reciprocal axes of the conventional cell."], "on_the_method": {"known_error": "On compounds with a large volume per atom in our tests, it missed measured formation enthalpies by 0.06 eV per atom and volumes by 1.7% on average. Its competing phases and elements may have used any of our builds. Put on one zero, their energies agreed within 0.13 meV per atom in nine of ten, but about one magnetic run in fifty ended in another state."}}, "run_times": {"relaxation_and_ground_state": ["The learned potential PET-MAD, first guess at the structure, which DFT may not use (14 atoms): 13 s on 4 vCPUs (AMD EPYC).", "r²SCAN+rVV10 single point (14 atoms, 24 k-points, spin-polarised): 29 s on 4 vCPUs (Intel Xeon).", "r²SCAN+rVV10 single point (14 atoms, 96 k-points): 10 s on 16 vCPUs (AMD EPYC).", "r²SCAN+rVV10 relaxation (14 atoms, 24 k-points, 7 steps): 12 s on 16 vCPUs (AMD EPYC).", "r²SCAN+rVV10 single point with band energies, 2 runs (14 atoms, 24 k-points): 9 s (bands at 33 k-points) and 11 s (bands at 85 k-points) on 16 vCPUs (AMD EPYC).", "Together these used 14 vCPU-minutes."]}}